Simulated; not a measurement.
{"formula": "TlCuPaS3", "space_group": "Cmcm", "property": "orbital make-up of the electronic states", "method": {"name": "r²SCAN, with Löwdin's projections of the states", "program": "our DFT code", "known_error": "In our tests on 61 crystals, our DFT code and VASP agreed within 0.05 eV on a centre and 1 point on a share nine times in ten, but another choice of orbitals often changes a share by 10 to 60% of itself, and typically moves a centre by 0.1 eV, or by 0.3 for an early metal's d and 0.7 for a metal's p."}, "notes": ["Our DFT code projects the states on free atoms' orbitals, made orthogonal by Löwdin's method, and our own script averages over energy, so counts and shares are approximate.", "A shell's centre is the mean energy of the middle 80% of its filled states, over all its element's atoms, and its marks are the means around their 10% and 90% points. Its count includes its share of the bonds, so a formally empty shell has one too.", "Energies are from the valence-band top, and states are counted down to −12 eV, or −17 for Tl 6s, Tl 6p, Pa 6d and S 3p. A shell may have gaps between its marks, so its centre is a mean and needn't be a level. Weight in a distant band can pull a mark far out, and the centre too.", "In reality the 5f states of Pa are much changed by spin–orbit coupling and by correlation, which are left out, so their figures are only a rough guide.", "The shares of the highest filled and the lowest empty state are means over any states that are degenerate with them. Those within 0.3 eV can differ, since a flatter band nearby can outweigh that state.", "The rest of the states lies in shells that aren't named, such as most elements' outer s, or in no orbital, as between the atoms. Most metals' empty p shells aren't projected on, so their neighbours' counts and shares take in part of that weight.", "The d shell of Pa is wide enough to take in part of the neighbours' states, so its weight in the filled states can be too high.", "These states are calculated without spin–orbit coupling, which would split Tl 6p.", "The remaining notes are on the crystal's structure and ground state.", "Few compounds of Pa have been made, so a missing competing phase is likelier than usual.", "A partly filled 5f shell has several states in r²SCAN, and a calculation can end in one that is up to 0.1 eV per atom above the lowest, with another gap and another ranking of the magnetic orders.", "r²SCAN puts the filled 5f levels of protactinium too high and the empty ones too low, so the real gap may be much wider than r²SCAN's.", "The ground state's two gaps alone don't show whether spin–orbit coupling has inverted the bands.", "With spin–orbit coupling a gap in r²SCAN is usually too narrow, unless the bands are inverted, so it needn't be nearer the real one than the gap without.", "r²SCAN can choose the wrong magnetic order, or give one to a crystal that really has none."], "caution": "The crystal's structure or ground state is in some doubt; see the notes after the results.", "structure": {"cell": {"a": 4.023, "b": 14.009, "c": 10.452}, "sites": [["Tl", "4c", 0, 0.2552, 0.25], ["Cu", "4c", 0, 0.5351, 0.25], ["Pa", "4a", 0, 0, 0], ["S", "4c", 0, 0.9406, 0.25], ["S", "8f", 0, 0.3755, 0.5645]], "relaxed_in": "r²SCAN", "starting_structure": "a calculated one from the Open Quantum Materials Database"}, "values": {"filled_shells": {"Tl 6s": {"electrons_per_atom": 1.9, "centre_eV": -5.68, "lower_mark_eV": -7.1, "upper_mark_eV": -3.0}, "Tl 6p": {"electrons_per_atom": 0.8, "centre_eV": null, "lower_mark_eV": null, "upper_mark_eV": -2.4}, "Cu 3d": {"electrons_per_atom": 9.7, "centre_eV": -3.07, "lower_mark_eV": -4.6, "upper_mark_eV": -1.9}, "Pa 6d": {"electrons_per_atom": 2.5, "centre_eV": null, "lower_mark_eV": null, "upper_mark_eV": -2.5}, "Pa 5f": {"electrons_per_atom": 1.9, "centre_eV": -1.25, "lower_mark_eV": -4.2, "upper_mark_eV": 0.0}, "S 3p": {"electrons_per_atom": 4.6, "centre_eV": -4.0, "lower_mark_eV": -5.8, "upper_mark_eV": -2.1}}, "shares_within_0.3_eV_of_the_valence_band_top_percent": {"Pa 5f": 96, "Cu 3d": 2, "S 3p": 1, "Tl 6p": 1, "the rest": 1}, "shares_within_0.3_eV_of_the_conduction_band_bottom_percent": {"Pa 5f": 71, "Pa 6d": 10, "Tl 6p": 9, "S 3p": 4, "Cu 3d": 1, "the rest": 5}, "shares_of_the_highest_filled_state_percent": {"Pa 5f": 97, "Cu 3d": 2, "S 3p": 1}, "shares_of_the_lowest_empty_state_percent": {"Pa 5f": 68, "Pa 6d": 17, "Tl 6p": 7, "S 3p": 3, "Cu 3d": 1, "the rest": 3}}, "ground_state": {"method": "r²SCAN", "program": "our DFT code", "energy_above_hull_meV_per_atom": 0, "magnetic_order": "antiferromagnetic"}, "notes_on_the_results": {"notes": ["Part of Tl 6p lies far down, among the s bands, which pull its lower mark down to −13.6 eV, and can pull its centre too, which comes out at −5.65 eV, so neither is given as a value.", "Part of Pa 6d lies far down, among the s bands, which pull its lower mark down to −13.8 eV, and can pull its centre too, which comes out at −5.80 eV, so neither is given as a value.", "The remaining notes are on the crystal's structure and ground state.", "The ground state's moments on protactinium are the spins alone, without the orbital moments that spin–orbit coupling brings. The real moments on protactinium, and their order, may be quite different, or they may vanish."]}, "run_times": {"this_property": ["Our DFT code, r²SCAN single point with density of states (24 atoms, 48 k-points, 336-point k-mesh for the density of states, spin-polarised): 6.1 min on 16 vCPUs (Intel Xeon)."]}}